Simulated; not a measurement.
{"formula": "HfCrGa5", "space_group": "P4/mmm", "property": "relaxed structure and formation energy", "method": {"name": "r²SCAN", "program": "dft", "known_error": "On magnetic metals in our tests, it missed measured formation enthalpies by 0.08 eV per atom and volumes by 2% on average. Its competing phases and elements may have used any of our builds. Put on one zero, their energies agreed within 0.13 meV per atom in nine of ten, but about one magnetic run in fifty ended in another state."}, "notes": ["A learned potential took the relaxation's first steps, and DFT finished it. No distortion of lower symmetry was looked for, except any that an order of spins or orbitals brings, so the crystal may be unstable against one.", "The values with spin–orbit coupling rest on a further run, with no atom moved and the spins started along c. All the others leave it out.", "The hull is built from a list of measured and predicted phases of these elements, in the same method. Most of those were relaxed by a learned potential and then loosely by DFT, which in a few left the potential's cell as it was.", "In our tests the cohesive energies of 22 transition metals missed by 0.4 eV per atom on average, and a compound carries its elements' errors in proportion.", "The states at the Fermi level are averaged over about 0.1 eV.", "A label such as Ga1 counts that element's sites, in the structure's order.", "Our list of phases has no other structure of this formula, so none was compared.", "r²SCAN puts the magnetic metals Cr, Fe and Co too low in energy beside many of their compounds, so one that has been made can seem unstable, most of all where that element is among its competing phases. In our tests, the formation energies of CoSb, Co₂P, Zr₂Co, HfCo₂, FeGe, FeSi and Cr₃Si lay about 0.1 to 0.2 eV per atom above measured ones, but those of Pt's alloys with Cr or Fe (CrPt₃, FePt, FePt₃ and Fe₃Pt) lay about as far below.", "r²SCAN can give a metal moments that are too large, or that the real one lacks, and can choose the wrong order."], "caution": "Some of these results are doubtful; see the notes after them.", "values": {"formation_energy_eV_per_atom": -0.228, "energy_above_hull_meV_per_atom": 57, "cohesive_energy_eV_per_atom": 3.66, "band_gap_eV": 0.0, "states_at_fermi_level_per_eV_per_atom": 0.31, "unenhanced_sommerfeld_coefficient_mJ_per_K2_per_mol_of_atoms": 0.73, "density_g_per_cm3": 8.22, "volume_Å3_per_atom": 16.71, "magnetic_order": "antiferromagnetic", "kind_of_order_is_decided_in_this_method": true, "net_moment_μB_per_formula_unit": 0.0, "formation_energy_with_spin_orbit_eV_per_atom": -0.227, "band_gap_with_spin_orbit_eV": 0.0, "states_at_fermi_level_with_spin_orbit_per_eV_per_atom": 0.31, "dimensions_of_bonding": 3, "is_polar": false, "nearest_neighbours_Å": {"Cr–Ga": 2.52, "Hf–Ga": 2.86}, "neighbours": {"Hf": "12 Ga (4 at 2.86 and 8 at 2.89 Å) [cuboctahedron]", "Cr": "8 Ga at 2.52 Å [cube]", "Ga1": "4 Hf at 2.86 Å and 8 Ga at 2.89 Å [cuboctahedron]", "Ga2": "2 Cr at 2.52 Å (107° apart), 7 Ga (4 at 2.86, 2 at 2.89 and 1 at 3.00 Å) and 2 Hf at 2.89 Å"}, "shortest_distances_of_other_pairs_Å": {"Hf–Cr": 3.56}, "lowest_mixture_of_other_formulas": [{"formula": "HfGa3", "space_group": "I4/mmm", "share_of_atoms": 0.571, "formation_energy_eV_per_atom": -0.412, "structure_is_from": "the Materials Project"}, {"formula": "CrGa4", "space_group": "Im-3m", "share_of_atoms": 0.238, "formation_energy_eV_per_atom": -0.105, "structure_is_from": "the Materials Project"}, {"formula": "CrGa", "space_group": "P4/mmm", "share_of_atoms": 0.191, "formation_energy_eV_per_atom": -0.126, "structure_is_by_analogy": true}], "energy_above_that_mixture_meV_per_atom": 57}, "structure": {"cell": {"a": 4.051, "c": 7.127}, "sites": [["Hf", "1a", 0, 0, 0], ["Cr", "1b", 0, 0, 0.5], ["Ga", "1c", 0.5, 0.5, 0], ["Ga", "4i", 0, 0.5, 0.2894]], "relaxed_in": "r²SCAN", "before_relaxation": {"source": "a guess, made by putting other elements into a known structure and scaling its cell", "space_group": "P4/mmm", "cell": {"a": 4.249, "c": 6.566}, "sites": [["Hf", "1a", 0, 0, 0], ["Cr", "1b", 0, 0, 0.5], ["Ga", "1c", 0.5, 0.5, 0], ["Ga", "4i", 0, 0.5, 0.2974]]}}, "notes_on_the_results": {"notes": ["The formation energy is relative to hcp Hf, antiferromagnetic bcc Cr and α-Ga.", "Against the structure on which the magnetic orders were first compared, the lowest one's relaxation strains the crystal by up to 2.4%."]}, "run_times": {"relaxation_and_ground_state": ["The learned potential PET-OMat, first guess at the structure, which DFT may not use (7 atoms): 10 s on 4 vCPUs (AMD EPYC).", "r²SCAN single point, 16 runs: from 9 s (7 atoms, 72 k-points, spin-polarised) to 32 s (14 atoms, 196 k-points, spin-polarised, light settings) on 4 vCPUs (AMD EPYC), summing to 5.3 min.", "r²SCAN single point, 6 runs (spin-polarised): from 11 s (14 atoms, 192 k-points, light settings) to 38 s (28 atoms, 196 k-points) on 16 vCPUs (AMD EPYC), summing to 1.8 min.", "r²SCAN relaxation, 6 runs (spin-polarised): from 11 s (7 atoms, 384 k-points, 6 steps) to 68 s (28 atoms, 98 k-points, 7 steps) on 16 vCPUs (AMD EPYC), summing to 2.8 min.", "r²SCAN single point with band energies (14 atoms, 392 k-points, bands at 111 k-points, spin-polarised): 26 s on 16 vCPUs (AMD EPYC).", "r²SCAN single point with density of states (14 atoms, 98 k-points, 784-point k-mesh for the density of states, spin-polarised): 20 s on 16 vCPUs (AMD EPYC).", "r²SCAN+SOC single point with density of states (14 atoms, 98 k-points, 784-point k-mesh for the density of states): 66 s on 16 vCPUs (AMD EPYC).", "Together these used 2.1 vCPU-hours."]}}